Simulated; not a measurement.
{"formula": "Y3Ni4Ge2Si2", "space_group": "Immm", "property": "orbital make-up of the electronic states", "method": {"name": "r²SCAN, with Löwdin's projections of the states", "program": "our DFT code", "known_error": "In our tests on 61 crystals, our DFT code and VASP agreed within 0.05 eV on a centre and 1 point on a share nine times in ten, but another choice of orbitals often changes a share by 10 to 60% of itself, and typically moves a centre by 0.1 eV, or by 0.3 for an early metal's d and 0.7 for a metal's p."}, "notes": ["Our DFT code projects the states on free atoms' orbitals, made orthogonal by Löwdin's method, and our own script averages over energy, so counts and shares are approximate.", "A shell's centre is the mean energy of the middle 80% of its filled states, over all its element's atoms, and its marks are the means around their 10% and 90% points. Its count includes its share of the bonds, so a formally empty shell has one too.", "Energies are from the Fermi level, and states are counted down to −12 eV, or −17 for Y 4d, Ge 4s, Ge 4p and Si 3p. A shell may have gaps between its marks, so its centre is a mean and needn't be a level. Weight in a distant band can pull a mark far out, and the centre too.", "Densities of states are of both spins, and are converged to about 5%, except beside narrow peaks and in dips. Those at the Fermi level are averaged over about 0.1 eV, so beside a steep edge they take in its tail.", "The rest of the states lies in shells that aren't named, such as most elements' outer s, or in no orbital, as between the atoms. Most metals' empty p shells aren't projected on, so their neighbours' counts and shares take in part of that weight.", "The d shell of Y is wide enough to take in part of the neighbours' states, so its weight in the filled states and at the Fermi level can be too high."], "structure": {"cell": {"a": 4.006, "b": 6.61, "c": 13.486}, "sites": [["Y", "2a", 0, 0, 0], ["Y", "4j", 0.5, 0, 0.3706], ["Ni", "8l", 0, 0.3048, 0.3162], ["Ge", "4h", 0, 0.1941, 0.5], ["Si", "4i", 0, 0, 0.2178]], "relaxed_in": "r²SCAN", "starting_structure": "a calculated one from the Open Quantum Materials Database"}, "values": {"filled_shells": {"Y 4d": {"electrons_per_atom": 2.3, "centre_eV": -2.74, "lower_mark_eV": -7.8, "upper_mark_eV": -0.5}, "Ni 3d": {"electrons_per_atom": 8.9, "centre_eV": -1.94, "lower_mark_eV": -3.3, "upper_mark_eV": -0.9}, "Ge 4s": {"electrons_per_atom": 1.3, "centre_eV": -8.65, "lower_mark_eV": -10.2, "upper_mark_eV": -5.3}, "Ge 4p": {"electrons_per_atom": 3.1, "centre_eV": -2.53, "lower_mark_eV": -5.2, "upper_mark_eV": -0.6}, "Si 3p": {"electrons_per_atom": 3.1, "centre_eV": -3.38, "lower_mark_eV": -5.3, "upper_mark_eV": -0.8}}, "states_at_the_fermi_level_per_eV_per_atom": 0.45, "mean_states_per_eV_per_atom_in_ranges_from_the_fermi_level": {"−1.5 to 0 eV": 1.05, "−0.3 to 0 eV": 0.54, "0 to 0.3 eV": 0.49, "0 to 1.5 eV": 0.33}, "shares_at_the_fermi_level_percent": {"Ni 3d": 38, "Y 4d": 28, "Ge 4p": 13, "Si 3p": 13, "Ge 4s": 1, "the rest": 7}, "states_at_the_fermi_level_per_eV_per_atom_of_its_element": {"Y 4d": 0.46, "Ni 3d": 0.47, "Ge 4s": 0.013, "Ge 4p": 0.33, "Si 3p": 0.31}}, "ground_state": {"method": "r²SCAN", "program": "our DFT code", "energy_above_hull_meV_per_atom": 47, "magnetic_order": "none"}, "notes_on_the_results": {"notes": ["Within 1.5 eV of the Fermi level the density of states, per eV and atom and averaged over about 0.1 eV, is highest (2.32) at −1.45 eV. It stays above half of that from −2.63 to −1.07 eV, which reaches beyond those 1.5 eV. Within 1.5 eV of the Fermi level it is lowest (0.19) at +1.30 eV."]}, "run_times": {"this_property": ["Our DFT code, r²SCAN single point with density of states (11 atoms, 9×9×9 k-mesh, 17×17×17 k-mesh for the density of states): 62 s on 16 vCPUs (AMD EPYC)."]}}